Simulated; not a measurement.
{"formula": "GaSn2", "space_group": "R-3m", "property": "electric field gradients and quadrupole couplings", "method": {"name": "r²SCAN", "program": "dft", "known_error": "In our tests on 74 crystals, 83 quadrupole couplings of various elements lay typically 10% from the measured ones, and within 25% four times in five, though small ones can be far off."}, "notes": ["The gradients are for atoms at rest. Vzz is the tensor's principal value of largest size. A coupling is the size of eQVzz/h, for the isotope's tabulated quadrupole moment Q (Stone, IAEA, INDC(NDS)-0833, 2021).", "Spin–orbit coupling is left out, which can move the gradients at and beside Sn. In our tests it moved some heavy elements' by next to nothing, and Bi's in Bi₂Se₃ by over half.", "The remaining notes are on the crystal's structure and ground state.", "r²SCAN puts grey tin, the reference for Sn, about 0.1 eV per atom too far below white tin, the metal (against the real difference in Mehl et al., arXiv:2010.07168). So a metal's formation energy can be about 0.1 eV too high for each Sn atom, as our fit to measured intermetallics also finds, with a wide scatter. That changes its energy above the hull only where elemental Sn is a competing phase."], "caution": "Some of these results are doubtful; see the notes after them.", "structure": {"cell": {"a": 5.393, "c": 8.679}, "sites": [["Ga", "3a", 0, 0, 0], ["Sn", "6c", 0, 0, 0.3231]], "relaxed_in": "r²SCAN", "starting_structure": "a calculated one from the Alexandria database"}, "values": {"sites": {"Ga": {"Vzz_1e21_V_per_m2": -6.83, "asymmetry": 0.02, "Vzz_axis": "along c (towards a neighbouring Sn)", "isotope": "69Ga", "quadrupole_coupling_size_MHz": 28.3, "highest_NQR_line_MHz": 14.1}, "Sn": {"Vzz_1e21_V_per_m2": -7.83, "asymmetry": 0.02}}}, "ground_state": {"method": "r²SCAN", "program": "dft", "energy_above_hull_meV_per_atom": 132, "magnetic_order": "none"}, "notes_on_the_results": {"notes": ["By Löwdin's projections, Ga's p orbital along the axis of Vzz holds 0.73 electrons, and the two across it 0.60 each on average. These counts move charge from anions to cations, so they compare only between sites with like neighbours, and to about 0.03 electron. In our tests an imbalance of under 0.2 electron followed the gradient poorly.", "At Sn, a coarser mesh of k-points may change the gradient by up to a quarter, or by 0.04 × 10²¹ V/m² where it is small.", "The remaining notes are on the crystal's structure and ground state.", "The crystal's relaxation began in space group C2/m with 3 atoms in the primitive cell, and ended within 0.03 Å of the higher symmetry of space group R-3m."]}, "run_times": {"this_property": ["r²SCAN single point with electric field gradients, 2 runs (3 atoms): 7 s (6,174 k-points) and 14 s (15,028 k-points) on 16 vCPUs (AMD EPYC).", "r²SCAN single point (3 atoms, 3,200 k-points): 18 s on 16 vCPUs (Intel Xeon).", "Together these used 10 vCPU-minutes."]}}